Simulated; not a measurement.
{"formula": "CrCoAs", "space_group": "Pnma", "property": "magnetic ground state among collinear orders", "method": {"name": "r²SCAN", "program": "dft", "known_error": "On metals of V to Ni other than oxides and halides in our tests, it told rightly whether a magnet has a net moment or is an antiferromagnet in 82 of 96, made strong magnets' net moments 14% too large on average, and gave moments to 13 of 22 that have no magnetic order. Its competing phases and elements may have used any of our builds. Put on one zero, their energies agreed within 0.13 meV per atom in nine of ten, but about one magnetic run in fifty ended in another state."}, "notes": ["The moments are spins alone, and a site's is that within a sphere whose radius is about 0.4 of its atom's shortest bond.", "The polarisation is averaged over about 0.1 eV.", "r²SCAN puts the magnetic metals Cr, Fe and Co too low in energy beside many of their compounds, so one that has been made can seem unstable, most of all where that element is among its competing phases.", "In our tests r²SCAN made most magnetic metals' net moments too large, a few by over half. A weak moment can be several times too large, and even a large one may not be real.", "r²SCAN's large moments on Cr made several metals' volumes over 5% too large in our tests."], "caution": "Some of these results are doubtful; see the notes after them.", "values": {"magnetic_order": "ferrimagnetic", "kind_of_order_is_decided_in_this_method": true, "net_moment_μB_per_formula_unit": 1.0, "magnetisation_T": 0.29, "site_moments_μB": {"Cr": [3.22, -3.08], "Co": [1.01, 0.96], "As": [0.03, -0.03]}, "spin_polarisation_at_fermi_level_percent": 88, "whole_band_gap_of_the_insulating_spin_eV": 0.26, "list_of_orders": [{"order": "the ground state's order (spins opposed in all of the Cr–Cr pairs at 3.11 Å, all at 3.20 Å and all at 6.67 Å)", "energy_meV_per_magnetic_atom": -23}, {"order": "spins opposed in half of the Cr–Cr pairs at 3.11 Å, all at 3.20 Å and none at 6.67 Å", "energy_meV_per_magnetic_atom": -7.0}, {"order": "spins opposed in half of the Cr–Cr pairs at 3.11 Å, half at 3.20 Å and half at 6.67 Å", "energy_meV_per_magnetic_atom": -6.9}, {"order": "spins opposed in none of the Cr–Cr pairs at 3.11 Å, all at 3.20 Å and all at 6.67 Å", "energy_meV_per_magnetic_atom": -6.9}, {"order": "parallel spins", "energy_meV_per_magnetic_atom": 0}]}, "structure": {"cell": {"a": 6.139, "b": 3.756, "c": 6.925}, "sites": [["Cr", "4c", 0.0231, 0.25, 0.1753], ["Co", "4c", 0.1432, 0.25, 0.5604], ["As", "4c", 0.2707, 0.25, 0.8752]], "relaxed_in": "r²SCAN", "starting_structure": "a calculated one from the Open Quantum Materials Database"}, "ground_state": {"method": "r²SCAN", "program": "dft", "energy_above_hull_meV_per_atom": 56}, "notes_on_the_results": {"notes": ["By their coarse meshes of k-points, the list's energies can be several meV off.", "Another structure of this formula, one from the Materials Project in space group P-62m, lies 9 meV per atom below the crystal.", "Spins are parallel out to 2.70 Å, and opposed in half of the Co–Cr pairs at 2.77 Å and in half at 2.81 Å.", "This is the lowest state found from 53 collinear starts. The list's distances and energies, per Cr or Co atom, are from rougher runs with fewer k-points, on the structure relaxed from parallel spins. With the two compared states relaxed and with the full k-points, this state lies 30 meV per Cr or Co atom below parallel spins. The list leaves out further states, from −6.8 up.", "In its magnetic order, a distortion shifts atoms by up to 0.01 Å, which is averaged out in the structure that is given.", "It is a half-metal, with its gap in the minority spin. The polarisation's average reaches an edge of that gap, so the polarisation isn't a half-metal's 100% in the other spin, and the crystal may only be near one."]}}